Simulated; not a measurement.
{"formula": "K2Zn(CN)4", "space_group": "Fd-3m", "property": "the elastic constants, and the bulk, shear and Young's moduli, in a hybrid", "method": {"name": "small strains in a hybrid, starting from the crystal as relaxed in B3LYP", "program": "dft", "run_in": "B3LYP", "as_run": ["The DFT code strained the relaxed crystal in B3LYP. Its stresses are corrected for a coarse k-mesh by runs of r²SCAN."], "in_general": "The crystal is strained slightly along each independent direction, in the hybrid that relaxed it and its own magnetic order. Each cell's atoms are relaxed on a coarse k-mesh, and r²SCAN's change of stress on a fine one corrects for that, except in a magnetic or correlated insulator, or where a strain nearly closes r²SCAN's gap. The moduli are Hill's means at 0 K. The DFT code relaxes the crystal and each strained cell's atoms, and gives the stresses. Our own scripts combine them and fit the constants."}, "notes": ["The DFT code strained the relaxed crystal in B3LYP. Its stresses are corrected for a coarse k-mesh by runs of r²SCAN."], "structure": {"origin_choice": 2, "cell": {"a": 12.724}, "sites": [["K", "16c", 0, 0, 0], ["Zn", "8b", 0.375, 0.375, 0.375], ["C", "32e", 0.2828, 0.2828, 0.2828], ["N", "32e", 0.2303, 0.2303, 0.2303]], "relaxed_in": "B3LYP", "starting_structure": "a calculated one from the Materials Project"}, "values": {"bulk_modulus_in_GPa": 17, "shear_modulus_in_GPa": 5, "Young's_modulus_in_GPa": 14}, "notes_on_the_results": {"notes": ["Elastic constants in GPa (atoms relaxed under strains of about 1%): C₁₁ = 25.1, C₁₂ = 12.3, C₄₄ = 4.4.", "A polycrystal, by Hill's mean: bulk modulus 16.6 GPa, shear modulus 5.1 GPa, Young's modulus 13.9 GPa, Poisson's ratio 0.36.", "Held at the hybrid's lattice and not its own, and with its atoms relaxed, r²SCAN gives a bulk modulus of 14.0 GPa and a shear modulus of 4.8 GPa."]}, "run_times": {"this_calculation": ["r²SCAN relaxation in a fixed cell for the elastic constants, 3 runs (22 atoms, 4×4×4 k-mesh): from 11 s (4 steps) to 18 s (5 steps) on 16 vCPUs (AMD EPYC), summing to 47 s.", "B3LYP relaxation in a fixed cell for the elastic constants, 2 runs (22 atoms, 2×2×2 k-mesh, 3 steps): 16 to 25 s each on 16 vCPUs.", "r²SCAN single point for the elastic constants, 4 runs (22 atoms): from 16 s (2×2×2 k-mesh) to 28 s (4×4×4 k-mesh) on 4 vCPUs (Intel Xeon), summing to 88 s.", "Together these used 29 vCPU-minutes."]}}